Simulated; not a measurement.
{"material": "Fm-3m ZrB₁₂(111) on I4/mcm V₅Si₃(101)", "family": "joints between two conductors", "design": {"substrate": "V5Si3", "film": "ZrB12", "fit": 1}, "method": "One abrupt interface between two stoichiometric slabs in vacuum, at 0 K, with the film strained to the substrate. Indices are on the axes of each space group's standard setting. Each crystal was relaxed beforehand in r²SCAN+rVV10 in VASP. The learned potential PET-MAD ranked its faces and endings, and with D3 chose the arrangement, and but for magnetic metals and some other magnets set the film's thinning and inner displacements and each slab's far face, which DFT holds as they are. r²SCAN+rVV10 in our DFT code (PAW, 480 eV, dipole correction) relaxed up to 6 Å on each side of the interface, and the same atoms of each slab alone, for up to three pairs of endings. The values are those of the pair with the highest work of separation less the cost of its two cuts, which is the potential's less what the bare slabs gain in DFT. That pair's bare film is then compared, by its shape, with a table, made once beforehand, of the substrates that this library's calculations relaxed for the same cut of its face. Here the most like of them lies clearly above the lowest in a cell that tiles this one, of those with no more paired anions. So the film is also started from that lowest slab, strained to fit, and relaxed and run in the same way as the search's. It ends 0.22 J/m² lower, so the work of separation, the film's bare levels and the contact potential are that film's.", "check_against_measurements": {"summary": "The works were compared with published values for 30 pairs. The 6 pairs of solid elements, whose values rest on estimated surface energies, were 0.27 J/m² off (root mean square), but the 24 of a metal on a carbide, nitride or boride, mostly measured as liquid drops and then raised by 28% (the median by which the solid metals' calculated surface energies exceed their liquids' measured surface tensions), were 1.3 J/m² too high on average, and their differences hardly beat predicting none (1.15 against 1.26 J/m²). The work functions of 41 faces, nearly all of elements, were 0.31 eV off, and 0.11 eV too low on average. Works between other compounds, and the distance, are unchecked. About a fifth of the library was added after this comparison: most of its magnets, ordered alloys and semimetals, every crystal of over 24 atoms, and those with Pr, Nd or a noble gas.", "properties": {"work of separation": {"bar": "missed, with an error in a change of 1.18 J/m², against a bar of 0.45 and 1.44 for predicting no change", "least_change_taken_as_resolved": "1.45 J/m²"}, "contact potential": {"bar": "missed, with an error in a change of 0.41 eV, against a bar of 0.30 and 0.82 for predicting no change", "least_change_taken_as_resolved": "0.45 eV"}}}, "warnings": ["Nothing tests how far the two crystals would react in time, or whether this interface could be grown. Other faces, endings or oxygen contents can give very different values."], "caution": "Some of these results are doubtful; see the notes after them.", "substrate": {"formula": "V5Si3", "space_group": "I4/mcm", "lattice_lengths_A": [9.34, 9.34, 4.69], "face": "(101)", "cells_in_the_ending": 1, "outer_planes_before_relaxing": "V, V at 0.6 Å, VSi at 1.1 Å, V₂Si at 1.4 Å", "on_the_relaxed_bare_face": "each element's outermost atom lies at a depth of 0.0 Å for V and 0.7 Å for Si", "bare_work_function_eV": 3.84}, "film": {"formula": "ZrB12", "space_group": "Fm-3m", "lattice_lengths_A": [7.388, 7.388, 7.388], "face": "(111)", "cells_in_the_ending": 1, "outer_planes_before_relaxing": "B₆, B₃ at 1.4 Å, Zr at 2.1 Å, B₃ at 2.8 Å", "on_the_relaxed_bare_face": "each element's outermost atom lies at a depth of 0.0 Å for B and 2.4 Å for Zr", "note": "The lattice lengths are the unstrained crystal's, and the bare levels the strained film's.", "bare_work_function_eV": 5.48}, "fit": "4 cells of ZrB₁₂(111) on 2 of V₅Si₃(101), with [1-21] along [010], in 97.6 Å² and 252 atoms; the film is strained by +3.2% and +0.0% in the plane and −0.1% along its normal", "values": {"work_of_separation_J_per_m2": 4.9, "shortest_distance_across_A": 1.99, "contact_potential_eV": 1.64}, "standard_errors": {}, "definitions": {"work_of_separation_J_per_m2": "The energy to part the interface into two relaxed slabs, with the film still strained.", "shortest_distance_across_A": "The shortest distance between an atom of the substrate and one of the film.", "contact_potential_eV": "The film's work function less the substrate's, on the bare faces that join."}, "search": ["the learned potential PET-MAD, with D3's dispersion, relaxed 96 placings of 6 pairs of endings, and has a work of separation of 5.64 J/m² for this one, against its own bare slabs", "V₅Si₃ ends, before relaxing and in one cell of its face, in V, V at 0.6 Å, VSi at 1.1 Å, V₂Si at 1.4 Å", "ZrB₁₂ ends, before relaxing and in one cell of its face, in B₆, B₃ at 1.4 Å, Zr at 2.1 Å, B₃ at 2.8 Å"], "other_endings": ["with V₅Si₃ ending in V, VSi at 0.5 Å, V₂Si at 0.8 Å, Si at 1.1 Å, the search's own cells rank 0.33 J/m² behind in the same DFT, and that pair was taken no further", "with V₅Si₃ ending in VSi, V₂Si at 0.4 Å, Si at 0.7 Å, V at 1.1 Å, the search's own cells rank 0.44 J/m² behind in the same DFT, and that pair was taken no further"], "bonding": "shortest distance across 1.99 Å (B–V, the film's atom first); contacts within 1.17 times their covalent radii and 0.7 Å of both atoms' shortest: B–V 50.2 per nm² at 1.99–2.63 Å, B–Si 4.1 per nm² at 2.11–2.26 Å", "structure": {"cell_A": [[-6.224, 6.964, 0.0], [-7.793, -6.964, 0.0], [0.0, 0.0, 38.4]], "symbols": "Si V V Si V Si V V Si V V Si V Si V V Si V V Si V Si V V Si V V Si V Si V V Si V V Si V Si V V Si V V Si V Si V V Si V V Si V Si V V Si V V Si V Si V V Si V V Si V Si V V Si V V Si V Si V V Si V V Si V Si V V Si V V Si V Si V V B B B Zr B B B B B B B B B B B B Zr B B B B B B B B B B B B Zr B B B B B B B B B B B B Zr B B B B B B B B B B B B Zr B B B B B B B B B B B B Zr B B B B B B B B B B B B Zr B B B B B B B B B B B B Zr B B B B B B B B B B B B Zr B B B B B B B B B B B B Zr B B B B B B B B B B B B Zr B B B B B B B B B B B B Zr B B B B B B B B B", "substrate_atoms": 96, "positions_from_the_learned_potential_A": [[-4.25, 0.45, 7.25], [-9.26, -0.98, 7.54], [-6.67, 0.37, 7.5], [-10.5, -3.18, 7.37], [-5.0, 2.71, 7.79], [-6.26, 4.85, 7.83], [-2.2, 1.42, 8.26], [-11.83, -1.5, 8.74], [-7.82, -4.88, 9.28], [-9.02, -2.71, 9.45], [-7.37, -0.33, 9.52], [-3.44, 3.17, 9.56], [-4.81, 1.07, 9.71], [-9.87, -0.47, 9.97], [-5.72, 3.93, 10.27], [-2.01, 1.64, 10.95], [-12.7, -0.91, 11.28], [-10.73, -2.39, 11.55], [-8.14, -1.03, 11.65], [-4.26, 2.47, 11.66], [-6.52, 1.37, 11.77], [-8.55, -3.46, 11.99], [-3.72, 0.12, 12.38], [-5.59, 4.08, 13.0], [-1.54, 0.7, 13.39], [-2.79, 2.84, 13.61], [-8.92, -1.73, 13.75], [-5.05, 1.71, 13.73], [-13.37, -0.36, 13.83], [-11.37, -1.82, 14.04], [-8.07, -4.4, 14.43], [-3.59, 0.27, 15.15], [-6.53, 4.61, 15.52], [-4.49, 3.17, 15.58], [-9.75, -2.44, 15.83], [-5.85, 1.07, 15.88], [-8.1, -0.04, 15.93], [-2.3, 2.18, 16.07], [-12.35, -1.22, 16.38], [-7.95, -4.31, 17.28], [-10.25, -0.8, 17.51], [-4.51, 1.45, 18.03], [-10.62, -3.23, 18.02], [-6.74, 0.29, 18.03], [-8.03, -1.83, 18.32], [-5.25, 3.86, 17.73], [-1.95, 1.1, 18.27], [-12.37, -1.22, 19.13], [-11.26, 0.45, 7.25], [-2.25, -0.98, 7.54], [-7.45, -6.59, 7.5], [-9.71, 3.78, 7.37], [-5.78, -4.26, 7.79], [-7.05, -2.11, 7.83], [-9.21, 1.42, 8.26], [-4.82, -1.5, 8.74], [-7.03, 2.08, 9.28], [-8.23, 4.25, 9.45], [-6.58, 6.64, 9.52], [-10.44, 3.17, 9.56], [-11.82, 1.07, 9.71], [-2.86, -0.47, 9.97], [-6.5, -3.03, 10.27], [-9.02, 1.64, 10.95], [-5.69, -0.91, 11.28], [-3.72, -2.39, 11.55], [-7.36, 5.93, 11.65], [-5.04, -4.5, 11.66], [-7.3, -5.59, 11.77], [-7.76, 3.51, 11.99], [-10.73, 0.12, 12.38], [-6.37, -2.88, 13.0], [-8.55, 0.7, 13.39], [-9.8, 2.85, 13.61], [-1.94, -1.73, 13.76], [-12.05, 1.74, 13.72], [-6.38, -0.38, 13.87], [-4.38, -1.83, 14.09], [-7.28, 2.54, 14.44], [-10.59, 0.27, 15.13], [-7.31, -2.36, 15.56], [-5.3, -3.79, 15.64], [-2.74, -2.44, 15.87], [-6.64, -5.86, 15.8], [-1.1, -0.0, 15.86], [-9.31, 2.18, 16.02], [-5.35, -1.28, 16.52], [-7.19, 2.6, 17.28], [-3.21, -0.75, 17.52], [-11.52, 1.33, 17.89], [-9.62, 3.69, 18.22], [-7.5, -6.65, 17.83], [-7.21, 5.3, 17.99], [-5.93, -3.25, 17.99], [-9.0, 1.16, 18.2], [-5.17, -1.24, 19.02], [-5.76, -3.43, 31.13], [-11.66, 1.96, 31.15], [-6.96, -4.5, 31.14], [-9.36, 3.31, 30.36], [-5.48, -2.33, 29.93], [-5.85, -0.62, 29.93], [-4.18, -1.17, 29.93], [-7.77, -3.67, 28.47], [-6.51, -2.54, 28.47], [-7.36, -5.44, 28.47], [-11.96, 0.96, 28.47], [-4.79, -3.14, 28.47], [-10.63, 2.15, 28.46], [-4.87, -0.38, 27.02], [-4.49, -2.14, 27.02], [-6.2, -1.56, 27.02], [-6.1, -4.25, 26.35], [-4.59, 0.57, 25.66], [-3.81, -2.89, 25.67], [-7.17, -1.73, 25.66], [-11.92, 0.99, 24.21], [-10.66, 2.11, 24.21], [-6.46, -2.52, 24.22], [-4.83, -3.09, 24.22], [-3.89, -0.23, 24.22], [-3.51, -1.9, 24.22], [-12.93, 0.79, 22.76], [-7.49, -2.69, 22.76], [-10.33, 3.1, 22.76], [-5.16, -1.58, 22.19], [-6.47, -5.25, 21.35], [-6.77, -3.5, 21.41], [-5.06, -4.13, 21.36], [-4.75, -3.09, 19.99], [-3.5, -1.84, 20.09], [-5.48, 0.65, 19.86], [-3.67, 0.04, 19.72], [-6.89, -0.72, 20.09], [-6.52, -2.48, 20.03], [-1.86, 0.05, 31.13], [-7.76, 5.44, 31.15], [-3.06, -1.02, 31.14], [-13.25, -0.18, 30.36], [-1.58, 1.15, 29.93], [-9.74, -4.1, 29.93], [-8.08, -4.66, 29.93], [-3.87, -0.18, 28.47], [-2.61, 0.95, 28.47], [-3.47, -1.95, 28.47], [-8.06, 4.44, 28.47], [-0.9, 0.35, 28.47], [-6.74, 5.63, 28.46], [-8.77, -3.86, 27.02], [-8.38, -5.62, 27.02], [-2.3, 1.92, 27.02], [-2.21, -0.77, 26.35], [-8.49, -2.91, 25.66], [-7.71, -6.37, 25.67], [-3.27, 1.75, 25.66], [-8.02, 4.47, 24.21], [-6.76, 5.59, 24.21], [-2.56, 0.96, 24.22], [-0.94, 0.4, 24.22], [-7.78, -3.71, 24.22], [-7.4, -5.38, 24.22], [-8.99, 4.28, 22.76], [-3.64, 0.69, 22.76], [-6.49, 6.64, 22.76], [-9.06, -4.69, 22.25], [-2.3, -1.83, 21.35], [-2.99, -0.18, 21.41], [-1.22, -0.4, 21.36], [-0.64, -0.0, 19.71], [-7.11, -5.65, 19.65], [-9.33, -3.23, 19.84], [-7.71, -3.79, 19.91], [-2.81, 2.52, 19.92], [-2.23, 0.82, 20.29], [-10.82, -1.69, 31.13], [-10.5, -3.26, 31.15], [-4.23, 4.2, 31.14], [-8.19, -1.92, 30.36], [-10.54, -0.59, 29.93], [-10.91, 1.13, 29.93], [-9.24, 0.57, 29.93], [-5.04, 5.04, 28.47], [-11.57, -0.79, 28.47], [-4.63, 3.27, 28.47], [-3.0, 2.7, 28.47], [-9.85, -1.4, 28.47], [-9.47, -3.08, 28.46], [-9.93, 1.36, 27.02], [-9.55, -0.4, 27.02], [-11.26, 0.18, 27.02], [-11.16, -2.51, 26.35], [-9.65, 2.31, 25.66], [-8.87, -1.15, 25.67], [-12.23, 0.01, 25.66], [-2.96, 2.73, 24.21], [-9.49, -3.11, 24.21], [-11.52, -0.78, 24.22], [-9.9, -1.34, 24.22], [-8.95, 1.52, 24.22], [-8.57, -0.16, 24.22], [-3.95, 2.48, 22.74], [-12.61, -1.0, 22.78], [-9.21, -2.14, 22.73], [-10.19, 0.64, 22.29], [-3.73, 3.4, 21.32], [-12.0, -1.86, 21.39], [-10.21, -2.23, 21.33], [-9.85, -1.6, 19.61], [-8.55, -0.28, 19.78], [-10.49, 2.1, 19.79], [-8.91, 1.38, 20.21], [-11.7, 0.85, 20.11], [-11.01, -0.74, 20.55], [-6.92, 1.79, 31.13], [-6.6, 0.22, 31.15], [-8.12, 0.72, 31.14], [-4.3, 1.57, 30.36], [-6.64, 2.89, 29.93], [-7.01, 4.61, 29.93], [-5.35, 4.05, 29.93], [-8.93, 1.56, 28.47], [-7.67, 2.69, 28.47], [-8.53, -0.21, 28.47], [-6.9, -0.78, 28.47], [-5.96, 2.09, 28.47], [-5.57, 0.41, 28.46], [-6.04, 4.85, 27.02], [-5.65, 3.09, 27.02], [-7.36, 3.66, 27.02], [-7.27, 0.97, 26.35], [-5.76, 5.79, 25.66], [-4.98, 2.34, 25.67], [-8.33, 3.49, 25.66], [-6.86, -0.75, 24.21], [-5.6, 0.37, 24.21], [-7.62, 2.7, 24.22], [-6.0, 2.14, 24.22], [-5.05, 5.0, 24.22], [-4.67, 3.33, 24.22], [-7.93, -0.9, 22.73], [-8.61, 2.56, 22.79], [-5.32, 1.36, 22.73], [-6.36, 3.83, 22.44], [-7.77, 0.13, 21.33], [-7.88, 1.91, 21.41], [-6.28, 1.24, 21.32], [-6.03, 2.32, 19.66], [-4.39, 3.17, 19.54], [-6.83, 5.27, 20.2], [-5.39, 4.23, 20.38], [-8.21, 4.36, 19.75], [-7.86, 2.65, 19.6]], "relaxed_positions_A": [[-4.25, 0.45, 7.25], [-9.26, -0.98, 7.54], [-6.67, 0.37, 7.5], [-10.5, -3.18, 7.37], [-5.0, 2.71, 7.79], [-6.26, 4.85, 7.83], [-2.2, 1.42, 8.26], [-11.83, -1.5, 8.74], [-7.82, -4.88, 9.28], [-9.02, -2.71, 9.45], [-7.37, -0.33, 9.52], [-3.44, 3.17, 9.56], [-4.81, 1.07, 9.71], [-9.87, -0.47, 9.97], [-5.72, 3.93, 10.27], [-2.01, 1.64, 10.95], [-12.7, -0.91, 11.28], [-10.73, -2.39, 11.55], [-8.14, -1.03, 11.65], [-4.26, 2.47, 11.66], [-6.52, 1.37, 11.77], [-8.55, -3.46, 11.99], [-3.72, 0.12, 12.38], [-5.59, 4.08, 13.0], [-1.54, 0.7, 13.39], [-2.79, 2.85, 13.63], [-8.91, -1.74, 13.75], [-5.04, 1.71, 13.74], [-13.38, -0.36, 13.83], [-11.38, -1.82, 14.05], [-8.06, -4.41, 14.46], [-3.57, 0.27, 15.17], [-6.5, 4.61, 15.52], [-4.45, 3.16, 15.61], [-9.76, -2.44, 15.85], [-5.83, 1.06, 15.91], [-8.07, -0.06, 15.92], [-2.27, 2.17, 16.11], [-12.34, -1.21, 16.42], [-7.95, -4.31, 17.35], [-10.22, -0.77, 17.51], [-4.5, 1.45, 18.07], [-10.64, -3.2, 18.05], [-6.73, 0.27, 18.04], [-8.05, -1.82, 18.37], [-5.25, 3.85, 17.76], [-2.0, 1.06, 18.31], [-12.3, -1.24, 19.15], [-11.26, 0.45, 7.25], [-2.25, -0.98, 7.54], [-7.45, -6.59, 7.5], [-9.71, 3.78, 7.37], [-5.78, -4.26, 7.79], [-7.05, -2.11, 7.83], [-9.21, 1.42, 8.26], [-4.82, -1.5, 8.74], [-7.03, 2.08, 9.28], [-8.23, 4.25, 9.45], [-6.58, 6.64, 9.52], [-10.44, 3.17, 9.56], [-11.82, 1.07, 9.71], [-2.86, -0.47, 9.97], [-6.5, -3.03, 10.27], [-9.02, 1.64, 10.95], [-5.69, -0.91, 11.28], [-3.72, -2.39, 11.55], [-7.36, 5.93, 11.65], [-5.04, -4.5, 11.66], [-7.3, -5.59, 11.77], [-7.76, 3.51, 11.99], [-10.73, 0.12, 12.38], [-6.37, -2.88, 13.0], [-8.55, 0.7, 13.39], [-9.8, 2.85, 13.63], [-1.92, -1.74, 13.76], [-12.04, 1.74, 13.74], [-6.39, -0.37, 13.86], [-4.38, -1.83, 14.11], [-7.27, 2.54, 14.45], [-10.58, 0.26, 15.14], [-7.3, -2.36, 15.54], [-5.27, -3.8, 15.69], [-2.72, -2.45, 15.89], [-6.64, -5.86, 15.84], [-1.08, -0.03, 15.86], [-9.26, 2.16, 16.03], [-5.37, -1.29, 16.54], [-7.18, 2.57, 17.35], [-3.22, -0.77, 17.52], [-11.51, 1.33, 17.92], [-9.61, 3.67, 18.22], [-7.51, -6.64, 17.9], [-7.21, 5.32, 18.03], [-5.92, -3.24, 18.02], [-8.99, 1.14, 18.24], [-5.17, -1.23, 19.08], [-5.78, -3.4, 31.19], [-11.68, 1.99, 31.21], [-6.98, -4.47, 31.2], [-9.37, 3.34, 30.42], [-5.5, -2.31, 29.99], [-5.86, -0.59, 29.98], [-4.2, -1.14, 29.99], [-7.78, -3.64, 28.53], [-6.52, -2.51, 28.53], [-7.38, -5.41, 28.53], [-11.97, 0.99, 28.52], [-4.81, -3.11, 28.53], [-10.65, 2.18, 28.52], [-4.89, -0.35, 27.08], [-4.5, -2.11, 27.08], [-6.21, -1.53, 27.08], [-6.12, -4.22, 26.41], [-4.61, 0.6, 25.72], [-3.83, -2.86, 25.72], [-7.18, -1.7, 25.72], [-11.94, 1.02, 24.27], [-10.67, 2.14, 24.27], [-6.48, -2.49, 24.28], [-4.85, -3.06, 24.27], [-3.9, -0.2, 24.28], [-3.52, -1.87, 24.27], [-12.94, 0.83, 22.81], [-7.5, -2.67, 22.81], [-10.36, 3.12, 22.82], [-5.13, -1.53, 22.18], [-6.44, -5.24, 21.4], [-6.79, -3.49, 21.46], [-5.06, -4.08, 21.42], [-4.74, -3.12, 19.99], [-3.45, -1.87, 19.99], [-5.46, 0.65, 19.95], [-3.7, 0.03, 19.86], [-6.92, -0.74, 20.12], [-6.55, -2.48, 20.05], [-1.88, 0.08, 31.19], [-7.78, 5.47, 31.21], [-3.08, -0.99, 31.2], [-13.27, -0.15, 30.42], [-1.6, 1.18, 29.99], [-9.76, -4.07, 29.98], [-8.09, -4.63, 29.99], [-3.89, -0.15, 28.53], [-2.62, 0.98, 28.53], [-3.48, -1.92, 28.53], [-8.08, 4.47, 28.52], [-0.91, 0.37, 28.53], [-6.75, 5.66, 28.52], [-8.79, -3.83, 27.08], [-8.4, -5.59, 27.08], [-2.31, 1.95, 27.08], [-2.22, -0.74, 26.41], [-8.51, -2.88, 25.72], [-7.73, -6.34, 25.72], [-3.29, 1.78, 25.72], [-8.04, 4.5, 24.27], [-6.77, 5.62, 24.27], [-2.58, 0.99, 24.28], [-0.95, 0.43, 24.27], [-7.8, -3.68, 24.28], [-7.42, -5.35, 24.27], [-9.03, 4.32, 22.82], [-3.66, 0.76, 22.84], [-6.49, 6.66, 22.82], [-9.07, -4.71, 22.25], [-2.4, -1.77, 21.42], [-2.95, -0.06, 21.53], [-1.21, -0.43, 21.42], [-0.66, 0.04, 19.77], [-7.16, -5.58, 19.69], [-9.33, -3.21, 19.88], [-7.73, -3.79, 19.92], [-2.8, 2.55, 19.97], [-2.25, 0.86, 20.32], [-10.84, -1.66, 31.19], [-10.51, -3.23, 31.21], [-4.24, 4.23, 31.2], [-8.21, -1.89, 30.42], [-10.56, -0.56, 29.99], [-10.92, 1.15, 29.98], [-9.26, 0.6, 29.99], [-5.05, 5.07, 28.53], [-11.58, -0.77, 28.53], [-4.64, 3.3, 28.53], [-3.02, 2.73, 28.52], [-9.87, -1.37, 28.53], [-9.48, -3.05, 28.52], [-9.95, 1.39, 27.08], [-9.56, -0.37, 27.08], [-11.27, 0.21, 27.08], [-11.18, -2.48, 26.41], [-9.67, 2.34, 25.72], [-8.89, -1.12, 25.72], [-12.24, 0.04, 25.72], [-2.98, 2.76, 24.27], [-9.51, -3.08, 24.27], [-11.54, -0.75, 24.28], [-9.91, -1.32, 24.27], [-8.96, 1.54, 24.28], [-8.58, -0.13, 24.27], [-3.98, 2.53, 22.79], [-12.61, -0.96, 22.83], [-9.23, -2.12, 22.78], [-10.18, 0.65, 22.31], [-3.74, 3.43, 21.38], [-11.97, -1.79, 21.43], [-10.22, -2.25, 21.38], [-9.85, -1.6, 19.67], [-8.61, -0.29, 19.87], [-10.49, 2.1, 19.83], [-8.92, 1.38, 20.24], [-11.71, 0.87, 20.11], [-10.97, -0.69, 20.54], [-6.94, 1.82, 31.19], [-6.62, 0.25, 31.21], [-8.14, 0.75, 31.2], [-4.31, 1.6, 30.42], [-6.66, 2.92, 29.99], [-7.03, 4.64, 29.98], [-5.36, 4.08, 29.99], [-8.95, 1.59, 28.53], [-7.68, 2.72, 28.53], [-8.54, -0.18, 28.53], [-6.91, -0.75, 28.52], [-5.97, 2.12, 28.53], [-5.59, 0.44, 28.52], [-6.05, 4.88, 27.08], [-5.67, 3.12, 27.08], [-7.37, 3.69, 27.08], [-7.28, 1.0, 26.41], [-5.77, 5.82, 25.72], [-4.99, 2.36, 25.72], [-8.35, 3.52, 25.72], [-6.88, -0.73, 24.27], [-5.61, 0.4, 24.27], [-7.64, 2.73, 24.28], [-6.01, 2.17, 24.27], [-5.07, 5.03, 24.28], [-4.69, 3.36, 24.27], [-7.95, -0.87, 22.8], [-8.63, 2.58, 22.85], [-5.34, 1.4, 22.79], [-6.49, 3.87, 22.4], [-7.75, 0.12, 21.41], [-7.91, 1.92, 21.46], [-6.29, 1.26, 21.38], [-6.01, 2.29, 19.6], [-4.39, 3.18, 19.6], [-6.8, 5.29, 20.22], [-5.35, 4.31, 20.4], [-8.18, 4.32, 19.81], [-7.82, 2.63, 19.67]], "largest_force_eV_per_A": 0.049}, "notes_on_the_results": {"warnings": ["Alone, the slab of ZrB₁₂ has rearranged, moving an atom of B by 1.5 Å. Its bare levels are that slab's, and the work is measured against it.", "The joined cell is the search's own, and wasn't started again from the lower bare film, so it may not be the lowest. A lower one would have a higher work, and could have another line-up and dipole.", "The comparison with measurements had each search's own bare slabs and joined cell, so it doesn't test a work that is found this way."]}, "run_times": ["structure search with the learned potential PET-MAD and D3 (252 atoms): 1,250 s on 16 vCPUs (AMD EPYC).", "r²SCAN+rVV10 relaxation of a slab in our DFT code, 8 runs (96 to 252 atoms): 76 to 1,465 s each on 16 vCPUs (AMD EPYC, Intel Xeon).", "r²SCAN+rVV10 single point of a slab in our DFT code, 3 runs (252 atoms): 204 to 328 s each on 60 vCPUs (AMD EPYC, Intel Xeon).", "r²SCAN+rVV10 single point of a slab in our DFT code, 4 runs (96 to 156 atoms): 150 to 417 s each on 16 vCPUs (Intel Xeon).", "r²SCAN+rVV10 relaxation of the film that starts from the table's slab in our DFT code (156 atoms): 224 s on 16 vCPUs (Intel Xeon).", "r²SCAN+rVV10 single point of the film that starts from the table's slab in our DFT code (156 atoms): 116 s on 16 vCPUs (Intel Xeon)."]}